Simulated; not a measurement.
{"series": "Exchange of NEt2 in Ta(NEt2)5 with a co-reactant, in the gas", "what_changes": "the co-reactant", "about": "These values are gathered from the members' own records, and the series may have further members that aren't given here. A pair of members is compared in the methods that have both. The methods disagree on it if two put it in opposite orders, each by more than any stated margin, and it's otherwise too close to tell if one is within that margin. Signs are counted likewise. A percentage is null where the mean size is within the margin. Agreement between methods doesn't show that they're right.", "quantities": [{"quantity": "the reaction's enthalpy at 298 K, in kJ/mol", "methods_and_checks": ["Single points, in Gaussian bases, on PBE0-D3(BJ) structures, with shared vibrational and spin–orbit terms. CCSD(T) is in a triple-zeta basis, with MP2's correction to quadruple zeta. A member may never have been made. The check that follows covers only the members that are marked as within it. On 30 measured exchange enthalpies (nearly all the mean, per ligand, of replacing all of a centre's halides, methyls or hydrides with HF or water), ωB97M-V is off by a mean of 5 kJ/mol (11%), and passes the marks that were set beforehand."], "members": [{"member": "HF, which leaves F on the centre and gives H–NEt2", "ωB97M-V": -122.6, "PBE0-D3(BJ)": -119.2, "r²SCAN-D4": -130.8, "ωB97M(2)": -120.6}, {"member": "NH3, which leaves NH2 on the centre and gives H–NEt2", "ωB97M-V": -6.3, "PBE0-D3(BJ)": -8.7, "r²SCAN-D4": -10.6, "ωB97M(2)": -3.6}, {"member": "H2O, which leaves OH on the centre and gives H–NEt2", "ωB97M-V": -55.6, "PBE0-D3(BJ)": -56.5, "r²SCAN-D4": -65.0, "ωB97M(2)": -53.2}, {"member": "H2S, which leaves SH on the centre and gives H–NEt2", "ωB97M-V": -45.0, "PBE0-D3(BJ)": -60.7, "r²SCAN-D4": -55.2, "ωB97M(2)": -48.2}], "agreement": {"margin": 4.0, "all methods": {"on_each_member's_sign": {"agree": 3, "disagree": 0, "too_close_to_tell": 1}, "on_each_pair's_order": {"agree": 5, "disagree": 1}}, "PBE0-D3(BJ) against ωB97M-V": {"on_each_member's_sign": {"agree": 4, "disagree": 0}, "on_each_pair's_order": {"agree": 5, "disagree": 1}, "mean_difference": -3.9, "mean_absolute_difference_as_percent_of_the_mean_size": 9.8, "mean_absolute_difference_in_changes_between_members_as_percent_of_their_mean_size": 16.4}, "r²SCAN-D4 against ωB97M-V": {"on_each_member's_sign": {"agree": 4, "disagree": 0}, "on_each_pair's_order": {"agree": 6, "disagree": 0}, "mean_difference": -8.03, "mean_absolute_difference_as_percent_of_the_mean_size": 14.0, "mean_absolute_difference_in_changes_between_members_as_percent_of_their_mean_size": 5.3}, "ωB97M(2) against ωB97M-V": {"on_each_member's_sign": {"agree": 3, "disagree": 0, "too_close_to_tell": 1}, "on_each_pair's_order": {"agree": 6, "disagree": 0}, "mean_difference": 0.975, "mean_absolute_difference_as_percent_of_the_mean_size": 4.5, "mean_absolute_difference_in_changes_between_members_as_percent_of_their_mean_size": 5.0}}}, {"quantity": "the saddle point's enthalpy over the separate reactants at 298 K, in kJ/mol", "methods_and_checks": ["Single points, in Gaussian bases, on PBE0-D3(BJ) structures, with shared vibrational and spin–orbit terms. CCSD(T) is in a triple-zeta basis, with MP2's correction to quadruple zeta. A member may never have been made. The check that follows covers only the members that are marked as within it. A check on 9 measured activation energies (of β-hydride elimination from alkyls of B, Al and Ga, and of the decay of SiH4, Si2H6 and GeH4) missed its marks, as only 5 gave a saddle in PBE0. With ωB97M-V added for such saddles, 9 of the same cases give one, and ωB97M-V is off by a mean of 10 kJ/mol (6.3%), and most on Si2H6, whose saddle lies under its products. Its changes between like molecules are 83% off, and too few are clear for a verdict. Any complex of the two reactants isn't calculated here. Where a Lewis acid meets a base such as NH3 or H2O, the barrier from their complex can be higher by 100 kJ/mol or more."], "members": [{"member": "HF, which leaves F on the centre and gives H–NEt2", "ωB97M-V": 2.2, "PBE0-D3(BJ)": -1.4, "r²SCAN-D4": -6.8, "ωB97M(2)": 0.7}, {"member": "NH3, which leaves NH2 on the centre and gives H–NEt2", "ωB97M-V": 32.3, "PBE0-D3(BJ)": 30.8, "r²SCAN-D4": 28.8, "ωB97M(2)": 31.7}, {"member": "H2O, which leaves OH on the centre and gives H–NEt2", "note": "The saddle lies below the separate reactants, which first bind to each other.", "ωB97M-V": -0.2, "PBE0-D3(BJ)": 1.0, "r²SCAN-D4": -6.9, "ωB97M(2)": -0.9}, {"member": "H2S, which leaves SH on the centre and gives H–NEt2", "ωB97M-V": 36.4, "PBE0-D3(BJ)": 24.4, "r²SCAN-D4": 23.8, "ωB97M(2)": 30.9}], "agreement": {"margin": 4.0, "all methods": {"on_each_member's_sign": {"agree": 2, "disagree": 0, "too_close_to_tell": 2}, "on_each_pair's_order": {"agree": 4, "disagree": 1, "too_close_to_tell": 1}}, "PBE0-D3(BJ) against ωB97M-V": {"on_each_member's_sign": {"agree": 2, "disagree": 0, "too_close_to_tell": 2}, "on_each_pair's_order": {"agree": 4, "disagree": 1, "too_close_to_tell": 1}, "mean_difference": -3.97, "mean_absolute_difference_as_percent_of_the_mean_size": 25.7, "mean_absolute_difference_in_changes_between_members_as_percent_of_their_mean_size": 29.8}, "r²SCAN-D4 against ωB97M-V": {"on_each_member's_sign": {"agree": 2, "disagree": 0, "too_close_to_tell": 2}, "on_each_pair's_order": {"agree": 4, "disagree": 1, "too_close_to_tell": 1}, "mean_difference": -7.95, "mean_absolute_difference_as_percent_of_the_mean_size": 44.7, "mean_absolute_difference_in_changes_between_members_as_percent_of_their_mean_size": 21.2}, "ωB97M(2) against ωB97M-V": {"on_each_member's_sign": {"agree": 2, "disagree": 0, "too_close_to_tell": 2}, "on_each_pair's_order": {"agree": 4, "disagree": 0, "too_close_to_tell": 2}, "mean_difference": -2.07, "mean_absolute_difference_as_percent_of_the_mean_size": 11.7, "mean_absolute_difference_in_changes_between_members_as_percent_of_their_mean_size": 11.1}}}]}